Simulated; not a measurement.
{"formula": "C8H7N5O2", "space_group": "P-1", "property": "Bader charges", "method": {"name": "r²SCAN+rVV10, with Bader's analysis of the density", "program": "our DFT code", "known_error": "In our tests on over 100 crystals, our DFT code's and VASP's mean charges of an element differed by 0.01 e in the median, and by about 0.3 e at most, in perchlorates, where our DFT code's match a calculation with all the electrons."}, "notes": ["Sites are numbered by element in the order of the structure's list, and are given only where an element's atoms differ by 0.05 e or more.", "A Bader charge is not an oxidation state: in a salt it's usually smaller, and in an alloy it also counts how the atoms share the space.", "Our own script averages the atoms' charges, and gives any maximum of the density on a bond between two like atoms of a non-metal or metalloid to those atoms.", "The remaining notes are on the crystal's structure and ground state.", "In a crystal of molecules, the gap in r²SCAN+rVV10 was typically 35 to 45% narrower than by G₀W₀ in our tests."], "structure": {"cell": {"a": 6.863, "b": 6.977, "c": 10.273, "alpha": 77.51, "beta": 73.2, "gamma": 68.79}, "sites": [["C", "2i", 0.0964, 0.2059, 0.1796], ["C", "2i", 0.1989, 0.6774, 0.4945], ["C", "2i", 0.1928, 0.0814, 0.0667], ["C", "2i", 0.2074, 0.8723, 0.0875], ["C", "2i", 0.2695, 0.1737, 0.9359], ["C", "2i", 0.2984, 0.7564, 0.9789], ["C", "2i", 0.3609, 0.0591, 0.8267], ["C", "2i", 0.3746, 0.8513, 0.8503], ["H", "2i", 0.1155, 0.8008, 0.4254], ["H", "2i", 0.1466, 0.7998, 0.1879], ["H", "2i", 0.2239, 0.5261, 0.4686], ["H", "2i", 0.2553, 0.336, 0.9197], ["H", "2i", 0.3521, 0.6943, 0.4913], ["H", "2i", 0.3077, 0.5955, 0.9946], ["H", "2i", 0.4188, 0.1285, 0.7247], ["O", "2i", 0.4382, 0.1943, 0.3728], ["O", "2i", 0.4553, 0.5543, 0.7538], ["N", "2i", -0.0116, 0.1454, 0.3029], ["N", "2i", -0.0021, 0.4624, 0.2917], ["N", "2i", 0.0681, 0.6915, 0.6328], ["N", "2i", 0.1032, 0.3994, 0.1721], ["N", "2i", 0.4705, 0.7291, 0.7361]], "relaxed_in": "r²SCAN+rVV10", "starting_structure": "a measured one from the Crystallography Open Database"}, "values": {"mean_charges_e": {"C": 0.2, "H": 0.11, "O": -0.5, "N": -0.27}, "charges_of_unlike_sites_e": {"C1": 1.01, "C2": 0.3, "C3": 0.01, "C4": 0.01, "C5": 0.01, "C6": 0.01, "C7": 0.02, "C8": 0.22, "N1": -0.66, "N2": -0.06, "N3": -0.34, "N4": -0.64, "N5": 0.35}, "mean_basin_volumes_Å3": {"C": 9.6, "H": 6.1, "O": 16.6, "N": 11.6}}, "ground_state": {"method": "r²SCAN+rVV10", "program": "our DFT code", "energy_above_hull_meV_per_atom": 408, "magnetic_order": "none"}, "notes_on_the_results": {"notes": ["The basins leave out 3% of the cell, where the density is under 0.001 electrons per bohr³."]}, "run_times": {"this_property": ["Our DFT code, r²SCAN+rVV10 single point with Bader charges (44 atoms, 108 k-points): 34 s on 16 vCPUs (AMD EPYC)."]}}